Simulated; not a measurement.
{"material": "amorphous In₆Se₆₇S₂₇", "nominal_atomic_percent": {"In": 6.0, "S": 27.0, "Se": 67.0}, "how_its_cells_were_made": "A learned potential (a NEP) cooled 6 melts of about 100 atoms (starting temperature 1200 K) at 0.7 K/ps, under 0.3 GPa, and another, PET-MAD, annealed them. VASP, in r²SCAN+rVV10 without spin, then relaxed each glass's atoms and volume at 0 K. The melts were cooled under a load, which was chosen to bring six trial glasses near their measured densities. So fast a quench leaves more disorder than a real glass has, and the composition may really crystallise or unmix.", "cell": "Number 4 of 6. One cell's values scatter about the glass's.", "atoms_in_the_cell": {"In": 6, "S": 27, "Se": 67}, "structure": {"method": "A learned potential's quench, last relaxed in r²SCAN+rVV10 by our DFT code.", "cubic_cell_side_angstrom": 14.373, "positions_angstrom": {"In": [[11.93, 2.47, 12.62], [9.56, 7.77, 7.26], [10.79, 9.1, 10.51], [12.96, 8.21, 7.16], [11.64, 6.27, 12.77], [10.88, 5.44, 9.45]], "S": [[0.59, 12.37, 5.18], [11.63, 11.2, 11.56], [8.71, 0.68, 11.12], [9.35, 7.3, 2.88], [3.39, 3.15, 2.59], [4.64, 1.69, 3.34], [6.73, 12.56, 2.91], [0.03, 3.47, 4.6], [0.75, 11.01, 12.07], [4.17, 12.16, 11.6], [9.98, 2.23, 2.85], [13.88, 11.54, 2.19], [7.3, 4.28, 5.4], [3.47, 11.62, 3.7], [12.49, 8.22, 3.37], [1.05, 11.06, 0.95], [6.56, 2.15, 2.84], [11.5, 6.18, 6.97], [3.02, 5.06, 8.63], [11.01, 1.84, 4.55], [6.38, 11.38, 1.26], [2.13, 6.29, 3.94], [2.75, 3.04, 13.45], [12.56, 0.79, 7.07], [8.05, 10.58, 10.23], [11.23, 9.01, 0.26], [7.8, 8.31, 5.61]], "Se": [[3.15, 11.67, 9.72], [13.88, 9.07, 4.85], [1.45, 1.93, 7.74], [6.79, 9.63, 7.05], [7.03, 1.18, 0.87], [12.75, 7.28, 10.64], [14.36, 4.49, 0.68], [1.71, 2.29, 5.4], [5.49, 11.6, 4.52], [10.18, 4.28, 11.93], [4.79, 6.62, 11.33], [9.16, 3.56, 8.26], [3.67, 7.89, 6.34], [2.28, 13.44, 4.36], [2.13, 12.95, 0.59], [9.47, 12.73, 6.07], [1.92, 0.25, 11.52], [0.79, 7.49, 13.14], [7.92, 0.19, 5.5], [5.64, 6.13, 2.5], [12.76, 6.22, 0.73], [10.47, 8.82, 4.08], [12.9, 2.6, 0.8], [0.29, 5.63, 5.01], [7.41, 10.99, 12.3], [7.67, 5.14, 7.46], [2.37, 6.84, 0.37], [2.18, 2.13, 1.02], [5.41, 5.55, 13.27], [13.56, 11.34, 10.54], [1.86, 9.12, 11.8], [5.44, 5.23, 4.75], [4.53, 11.98, 7.81], [10.94, 4.03, 1.92], [0.75, 14.23, 13.5], [7.94, 2.96, 14.01], [6.8, 0.71, 7.45], [9.79, 8.2, 13.09], [14.14, 3.74, 11.51], [12.57, 0.56, 10.79], [4.58, 14.26, 7.23], [13.31, 4.03, 9.4], [5.34, 8.39, 2.39], [0.56, 12.47, 7.43], [7.7, 12.45, 9.04], [10.61, 12.74, 4.04], [11.9, 1.86, 9.07], [3.8, 1.48, 12.34], [12.27, 0.09, 4.11], [1.8, 7.88, 2.46], [1.99, 9.44, 6.91], [2.67, 5.69, 10.7], [11.04, 9.9, 7.88], [6.42, 3.57, 12.36], [10.52, 10.89, 1.11], [10.72, 0.59, 14.09], [12.31, 12.4, 0.83], [5.17, 10.32, 12.32], [12.66, 13.05, 7.55], [9.58, 13.78, 9.54], [5.24, 8.18, 8.06], [8.96, 13.89, 12.97], [9.54, 5.32, 3.68], [3.44, 2.89, 8.49], [7.38, 9.45, 1.56], [8.89, 7.24, 9.78], [0.74, 8.32, 8.55]]}}, "density": {"method": "The volume that VASP's r²SCAN+rVV10 gave after the learned potential's quench.", "known_error": "It was about 4% under the measured density in 32 chalcogenide glasses and films.", "g_per_cm3": 3.83}, "thermal_conductivity": {"method": "Calculated by the harmonic theory of Allen and Feldman, in r²SCAN+rVV10 without spin, by our plane-wave PAW DFT code. That relaxed the cell's atoms again at its volume, to 0.003 eV/Å, and found its force constants by perturbation theory, at 300 eV and Γ. They were interpolated to 4×4×4 wavevectors. The long-ranged forces of the Born charges are left out in this cell, where the filled and empty levels at that k-point, which may be a defect's, lie within 0.5 eV, and the levels there are smeared by 0.05 eV. A mode's diffusivity sums its couplings to the others by the heat flux, and we gave that sum's delta function a Gaussian's standard deviation of 0.39 meV, which is four spacings of the lower half of the modes. The modes have Bose–Einstein statistics, and the structure is frozen at every temperature. Anharmonicity, the long free paths of sound waves, any electrons' heat and a film's interfaces are left out.", "known_error": "It usually reads low, and it failed its check on changes. For about 35 chalcogenide glasses and films at room temperature, it gave a median of about 0.75 of the measured value, and 0.6 to 1.15 for eight in ten. Most bulk selenides read about 0.7, as did Ge₂Sb₂Te₅, the best-measured film, while one laboratory's films and two Te-rich glasses mostly read high. It followed the changes among bulk Ge–Ga–Se glasses, but among like tellurides it did worse than assuming none. Other temperatures are unchecked, and many such glasses soften or crystallise below 600 K.", "at_300_k_w_per_m_k": 0.131, "along_x_y_and_z_at_300_k_w_per_m_k": [0.128, 0.128, 0.136], "by_temperature_w_per_m_k": {"100 K": 0.122, "150 K": 0.127, "200 K": 0.129, "250 K": 0.13, "300 K": 0.131, "400 K": 0.131, "500 K": 0.131, "600 K": 0.132}}, "run_times": ["r²SCAN+rVV10 relaxation, perturbation theory and Allen–Feldman sums in our DFT code (100 atoms): 1,090 s on 16 vCPUs (AMD EPYC)."]}